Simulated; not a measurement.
{"formula": "Ba2Au2Al6Ge3", "space_group": "I4mm", "property": "Mössbauer parameters", "of": {"nucleus": "197Au"}, "method": {"name": "r²SCAN", "program": "dft", "known_error": "Those of linear gold(I) were 11 to 38% too small, and those of square-planar gold(III) up to 1.9 mm/s off, most of all where the measured one is near zero."}, "notes": ["Spin–orbit coupling is left out, which can move the gradients at and beside Au. In our tests it moved some heavy elements' by next to nothing, and Bi's in Bi₂Se₃ by over half.", "The line was fitted to shifts from −1.47 to +2.45 mm/s, so one outside that range may be further off."], "structure": {"cell": {"a": 4.325, "c": 30.632}, "sites": [["Ba", "2a", 0, 0, 0], ["Ba", "2a", 0, 0, 0.2949], ["Au", "2a", 0, 0, 0.1438], ["Au", "2a", 0, 0, 0.5497], ["Al", "4b", 0, 0.5, 0.0958], ["Al", "4b", 0, 0.5, 0.1903], ["Al", "4b", 0, 0.5, 0.4067], ["Ge", "2a", 0, 0, 0.456], ["Ge", "2a", 0, 0, 0.7398], ["Ge", "2a", 0, 0, 0.8603]], "relaxed_in": "r²SCAN", "starting_structure": "a calculated one, made by putting other elements into a structure from the Materials Project or the Crystallography Open Database and relaxing it with the learned potential PET-OMat"}, "values": {"sites": {"Au1": {"isomer_shift_mm_per_s": null, "quadrupole_splitting_mm_per_s": 1.41, "Vzz_1e21_V_per_m2": 13.3, "asymmetry": 0, "Vzz_axis": "along c"}, "Au2": {"isomer_shift_mm_per_s": null, "quadrupole_splitting_mm_per_s": 1.09, "Vzz_1e21_V_per_m2": 10.3, "asymmetry": 0, "Vzz_axis": "along c (towards a neighbouring Ge)"}}}, "ground_state": {"method": "r²SCAN", "program": "dft", "energy_above_hull_meV_per_atom": 15, "magnetic_order": "none"}, "notes_on_the_results": {"notes": ["The parameters are for atoms at rest. Velocities are for the γ ray of 77.3 keV. The splitting has the sign of eQVzz, for the ground level's tabulated quadrupole moment Q of +547 mb (Stone, IAEA, INDC(NDS)-0833, 2021). A site's number counts its element's sites in the structure's order.", "At Au1 the isomer shift comes out as +5.51 mm/s.", "At Au2 the isomer shift comes out as +5.21 mm/s.", "By Löwdin's projections in the DFT code, Au1's d orbitals hold 9.48 electrons, and dxy + dx²−y² − (dxz + dyz)/2 − dz² is −0.03, with z along the axis of Vzz; Au2's d orbitals hold 9.58 electrons, and dxy + dx²−y² − (dxz + dyz)/2 − dz² is −0.02, with z along the axis of Vzz. These counts move charge from anions to cations, so they compare only between sites with like neighbours, and to about 0.03 electron. A positive imbalance makes Vzz more positive, but uneven p orbitals, which aren't counted, often outweigh it.", "The isomer shift is against a source in Pt, from the density at the nucleus by a straight line that is fitted to the measured shifts of 12 sites. It misses those by nearly a fifth of their range, so the shift isn't given as a value."]}, "run_times": {"this_property": ["r²SCAN single point with electric field gradients (13 atoms, 675 k-points): 67 s on 4 vCPUs (Intel Xeon).", "r²SCAN single point with electric field gradients on a coarser k-mesh as a check (13 atoms, 324 k-points): 68 s on 4 vCPUs (Intel Xeon).", "r²SCAN single point (13 atoms, 324 k-points): 49 s on 4 vCPUs (AMD EPYC).", "Together these used 12 vCPU-minutes."]}}